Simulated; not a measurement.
{"material": "amorphous Hf₀.₆Si₀.₄O₁.₇₁N₀.₁₉ on 4H-SiC", "family": "amorphous insulators on GaN and silicon carbide", "design": {"channel": "4H-SiC", "host": "Hf", "guest": "Si", "share": 0.4, "nitrogen": 0.1}, "what": "one periodic stack of amorphous Hf₀.₆Si₀.₄O₁.₇₁N₀.₁₉ and 4H-SiC(0001), with two interfaces", "formula": "Hf21C120H24N8O70Si134", "method": "Quenched from the melt with the learned potential PET-MAD, and partly relaxed in r²SCAN with the channel's inner planes held. The barriers use this stack's line-up, HSE06 edges for the channel, and dielectric-dependent PBE0 edges for the vibrating glass. The channel is two mirrored halves, whose backs are capped with hydrogen and face each other across a gap.", "check_against_measurements": {"summary": "Barriers for holes were compared with 18 photoemission values from three groups, mostly of simple oxides on GaN. A change of insulator within one group's values was 0.63 eV off, against 1.03 eV for predicting no change, but among the metal oxides alone it was hardly better than predicting no change. Barriers for electrons failed the same check (1.6 eV off, no better than no change), and oxynitrides, the interface's own dipole and the other properties are unchecked.", "properties": {"barrier for holes": {"bar": "missed, with an error in a change of 0.63 eV, where 0.5 was allowed and predicting no change gives 1.03", "least_change_taken_as_resolved": "0.65 eV"}}, "failed": {"barrier for electrons": "an error in a change of 1.63 eV, against a bar of 0.50 and 1.60 for predicting no change"}}, "known_limit": "Against 12 measured cases on GaN and SiC, ten of this method's conduction edges were within about 0.8 eV, as often high as low. MgO's was about 3 eV too low, and that of an oxide of Al and Ti 1.5 eV too high. So a change in the barrier for electrons between insulators was no better than predicting none.", "caveats": ["By our own rule, a cell is partly crystallised if its cations' strongest Bragg peak is over half a perfect crystal's. Glassy ones have 0.15 to 0.4 of it, and some lie between.", "The hybrid's gaps of these glasses can miss those of real films by about 2 eV either way. Silica's is 9.9 eV against a measured 8.9 (Afanas'ev and Stesmans, 2000), and MgO's barriers on GaN are 2.3 eV for holes and 0.1 for electrons, against a measured 1.2 and 2.8 (Supardan and colleagues, 2019)."], "against_photoemission": "This very pair wasn't compared. In the check's HfO₂ on 4H-SiC, the insulator's conduction edge over the channel's valence edge is 0.23 eV above one group's measured value, and the barrier for holes is 0.57 eV above one group's measured value. Nitrogen moves the valence edge, and this design may miss by another amount.", "quench_ps": 13.8, "partly_crystallised": false, "strongest_bragg_peak_of_the_cations": 0.31, "barriers_ev": {"electrons": 1.683, "holes": 1.527}, "r2scan_gap_at_one_k_point_ev": 1.701, "largest_force_left_ev_angstrom": 0.067, "structure_from_learned_potential": {"lattice_angstrom": [[9.228, 5.328, 0.0], [-9.228, 5.328, 0.0], [0.0, 0.0, 45.135]], "sites_fractional": [["Si", 0.0001, 0.5045, 0.6075], ["Si", 0.165, 0.8386, 0.607], ["Si", 0.9958, 0.0011, 0.6068], ["Si", 0.1649, 0.3343, 0.607], ["Si", 0.3288, 0.6645, 0.6083], ["Si", 0.3312, 0.1647, 0.6055], ["Si", 0.4957, 0.4971, 0.6071], ["Si", 0.6651, 0.8339, 0.6064], ["Si", 0.4926, 0.0014, 0.6094], ["Si", 0.6628, 0.3331, 0.6073], ["Si", 0.8302, 0.6644, 0.6074], ["Si", 0.8307, 0.1646, 0.6075], ["C", 0.1663, 0.6709, 0.5937], ["C", 0.3306, 0.9996, 0.5923], ["C", 0.1643, 0.1659, 0.5935], ["C", 0.3317, 0.5008, 0.5929], ["C", 0.4963, 0.8344, 0.5952], ["C", 0.4969, 0.3317, 0.5926], ["C", 0.664, 0.6655, 0.5939], ["C", 0.8312, 0.0002, 0.5919], ["C", 0.6627, 0.1648, 0.5947], ["C", 0.8305, 0.4992, 0.5926], ["C", 0.9961, 0.8333, 0.5939], ["C", 0.997, 0.334, 0.5938], ["Si", 0.1667, 0.6675, 0.5517], ["Si", 0.3332, 0.9997, 0.551], ["Si", 0.1661, 0.1666, 0.5514], ["Si", 0.3331, 0.5004, 0.5515], ["Si", 0.4991, 0.8338, 0.5522], ["Si", 0.4996, 0.3331, 0.5511], ["Si", 0.6662, 0.6662, 0.5516], ["Si", 0.8331, 0.0002, 0.5509], ["Si", 0.6658, 0.1661, 0.5521], ["Si", 0.8328, 0.4997, 0.5514], ["Si", 0.9991, 0.833, 0.5516], ["Si", 0.9991, 0.3334, 0.5518], ["C", 0.1667, 0.5, 0.5375], ["C", 0.3333, 0.8333, 0.5375], ["C", 0.1667, 1.0, 0.5375], ["C", 0.3333, 0.3333, 0.5375], ["C", 0.5, 0.6667, 0.5375], ["C", 0.5, 0.1667, 0.5375], ["C", 0.6667, 0.5, 0.5375], ["C", 0.8333, 0.8333, 0.5375], ["C", 0.6667, 1.0, 0.5375], ["C", 0.8333, 0.3333, 0.5375], ["C", 0.0, 0.6667, 0.5375], ["C", 0.0, 0.1667, 0.5375], ["Si", 0.1667, 0.5, 0.4956], ["Si", 0.3333, 0.8333, 0.4956], ["Si", 0.1667, 1.0, 0.4956], ["Si", 0.3333, 0.3333, 0.4956], ["Si", 0.5, 0.6667, 0.4956], ["Si", 0.5, 0.1667, 0.4956], ["Si", 0.6667, 0.5, 0.4956], ["Si", 0.8333, 0.8333, 0.4956], ["Si", 0.6667, 1.0, 0.4956], ["Si", 0.8333, 0.3333, 0.4956], ["Si", 0.0, 0.6667, 0.4956], ["Si", 0.0, 0.1667, 0.4956], ["C", 0.1667, 0.6667, 0.4816], ["C", 0.3333, 0.0, 0.4816], ["C", 0.1667, 0.1667, 0.4816], ["C", 0.3333, 0.5, 0.4816], ["C", 0.5, 0.8333, 0.4816], ["C", 0.5, 0.3333, 0.4816], ["C", 0.6667, 0.6667, 0.4816], ["C", 0.8333, 0.0, 0.4816], ["C", 0.6667, 0.1667, 0.4816], ["C", 0.8333, 0.5, 0.4816], ["C", 0.0, 0.8333, 0.4816], ["C", 0.0, 0.3333, 0.4816], ["Si", 0.1667, 0.6667, 0.4398], ["Si", 0.3333, 0.0, 0.4398], ["Si", 0.1667, 0.1667, 0.4398], ["Si", 0.3333, 0.5, 0.4398], ["Si", 0.5, 0.8333, 0.4398], ["Si", 0.5, 0.3333, 0.4398], ["Si", 0.6667, 0.6667, 0.4398], ["Si", 0.8333, 0.0, 0.4398], ["Si", 0.6667, 0.1667, 0.4398], ["Si", 0.8333, 0.5, 0.4398], ["Si", 0.0, 0.8333, 0.4398], ["Si", 0.0, 0.3333, 0.4398], ["C", 1.0, 0.5, 0.426], ["C", 0.1667, 0.8333, 0.426], ["C", 0.0, 0.0, 0.426], ["C", 0.1667, 0.3333, 0.426], ["C", 0.3333, 0.6667, 0.426], ["C", 0.3333, 0.1667, 0.426], ["C", 0.5, 0.5, 0.426], ["C", 0.6667, 0.8333, 0.426], ["C", 0.5, 1.0, 0.426], ["C", 0.6667, 0.3333, 0.426], ["C", 0.8333, 0.6667, 0.426], ["C", 0.8333, 0.1667, 0.426], ["Si", 1.0, 0.5, 0.384], ["Si", 0.1667, 0.8333, 0.384], ["Si", 0.0, 0.0, 0.384], ["Si", 0.1667, 0.3333, 0.384], ["Si", 0.3333, 0.6667, 0.384], ["Si", 0.3333, 0.1667, 0.384], ["Si", 0.5, 0.5, 0.384], ["Si", 0.6667, 0.8333, 0.384], ["Si", 0.5, 1.0, 0.384], ["Si", 0.6667, 0.3333, 0.384], ["Si", 0.8333, 0.6667, 0.384], ["Si", 0.8333, 0.1667, 0.384], ["C", 0.1667, 0.6667, 0.37], ["C", 0.3333, 0.0, 0.37], ["C", 0.1667, 0.1667, 0.37], ["C", 0.3333, 0.5, 0.37], ["C", 0.5, 0.8333, 0.37], ["C", 0.5, 0.3333, 0.37], ["C", 0.6667, 0.6667, 0.37], ["C", 0.8333, 0.0, 0.37], ["C", 0.6667, 0.1667, 0.37], ["C", 0.8333, 0.5, 0.37], ["C", 0.0, 0.8333, 0.37], ["C", 0.0, 0.3333, 0.37], ["H", 0.1667, 0.6667, 0.3463], ["H", 0.3333, 0.0, 0.3463], ["H", 0.1667, 0.1667, 0.3463], ["H", 0.3333, 0.5, 0.3463], ["H", 0.5, 0.8333, 0.3463], ["H", 0.5, 0.3333, 0.3463], ["H", 0.6667, 0.6667, 0.3463], ["H", 0.8333, 0.0, 0.3463], ["H", 0.6667, 0.1667, 0.3463], ["H", 0.8333, 0.5, 0.3463], ["H", 0.0, 0.8333, 0.3463], ["H", 0.0, 0.3333, 0.3463], ["Si", 0.012, 0.5055, 0.999], ["Si", 0.171, 0.8415, 0.0], ["Si", 0.0011, 0.0012, 0.9977], ["Si", 0.1674, 0.3355, 0.0076], ["Si", 0.3386, 0.678, 0.0014], ["Si", 0.3399, 0.1755, 0.9984], ["Si", 0.5041, 0.5043, 0.0023], ["Si", 0.6689, 0.838, 0.9991], ["Si", 0.5025, 0.0088, 0.0009], ["Si", 0.673, 0.346, 0.9977], ["Si", 0.8389, 0.6742, 0.0009], ["Si", 0.8303, 0.1639, 0.9984], ["C", 0.1701, 0.6733, 0.0143], ["C", 0.3356, 0.0087, 0.0139], ["C", 0.1699, 0.1691, 0.0128], ["C", 0.3354, 0.5047, 0.0138], ["C", 0.5042, 0.8405, 0.0146], ["C", 0.5035, 0.3371, 0.0138], ["C", 0.6691, 0.6708, 0.0145], ["C", 0.8373, 0.0022, 0.0134], ["C", 0.6707, 0.1769, 0.0132], ["C", 0.8422, 0.5059, 0.0125], ["C", 0.0032, 0.8389, 0.0139], ["C", 0.9995, 0.3337, 0.0136], ["Si", 0.1668, 0.6684, 0.0559], ["Si", 0.3339, 0.0019, 0.0557], ["Si", 0.1669, 0.1659, 0.0561], ["Si", 0.3341, 0.5012, 0.0567], ["Si", 0.501, 0.8351, 0.0559], ["Si", 0.501, 0.3329, 0.0558], ["Si", 0.6676, 0.6679, 0.056], ["Si", 0.8337, 0.9997, 0.0552], ["Si", 0.6673, 0.1689, 0.0552], ["Si", 0.835, 0.5007, 0.0552], ["Si", 1.0, 0.8342, 0.0556], ["Si", 0.9987, 0.3329, 0.0562], ["C", 0.1667, 0.5, 0.0696], ["C", 0.3333, 0.8333, 0.0696], ["C", 0.1667, 1.0, 0.0696], ["C", 0.3333, 0.3333, 0.0696], ["C", 0.5, 0.6667, 0.0696], ["C", 0.5, 0.1667, 0.0696], ["C", 0.6667, 0.5, 0.0696], ["C", 0.8333, 0.8333, 0.0696], ["C", 0.6667, 1.0, 0.0696], ["C", 0.8333, 0.3333, 0.0696], ["C", 0.0, 0.6667, 0.0696], ["C", 0.0, 0.1667, 0.0696], ["Si", 0.1667, 0.5, 0.1116], ["Si", 0.3333, 0.8333, 0.1116], ["Si", 0.1667, 1.0, 0.1116], ["Si", 0.3333, 0.3333, 0.1116], ["Si", 0.5, 0.6667, 0.1116], ["Si", 0.5, 0.1667, 0.1116], ["Si", 0.6667, 0.5, 0.1116], ["Si", 0.8333, 0.8333, 0.1116], ["Si", 0.6667, 1.0, 0.1116], ["Si", 0.8333, 0.3333, 0.1116], ["Si", 0.0, 0.6667, 0.1116], ["Si", 0.0, 0.1667, 0.1116], ["C", 0.1667, 0.6667, 0.1255], ["C", 0.3333, 0.0, 0.1255], ["C", 0.1667, 0.1667, 0.1255], ["C", 0.3333, 0.5, 0.1255], ["C", 0.5, 0.8333, 0.1255], ["C", 0.5, 0.3333, 0.1255], ["C", 0.6667, 0.6667, 0.1255], ["C", 0.8333, 0.0, 0.1255], ["C", 0.6667, 0.1667, 0.1255], ["C", 0.8333, 0.5, 0.1255], ["C", 0.0, 0.8333, 0.1255], ["C", 0.0, 0.3333, 0.1255], ["Si", 0.1667, 0.6667, 0.1674], ["Si", 0.3333, 0.0, 0.1674], ["Si", 0.1667, 0.1667, 0.1674], ["Si", 0.3333, 0.5, 0.1674], ["Si", 0.5, 0.8333, 0.1674], ["Si", 0.5, 0.3333, 0.1674], ["Si", 0.6667, 0.6667, 0.1674], ["Si", 0.8333, 0.0, 0.1674], ["Si", 0.6667, 0.1667, 0.1674], ["Si", 0.8333, 0.5, 0.1674], ["Si", 0.0, 0.8333, 0.1674], ["Si", 0.0, 0.3333, 0.1674], ["C", 1.0, 0.5, 0.1812], ["C", 0.1667, 0.8333, 0.1812], ["C", 0.0, 0.0, 0.1812], ["C", 0.1667, 0.3333, 0.1812], ["C", 0.3333, 0.6667, 0.1812], ["C", 0.3333, 0.1667, 0.1812], ["C", 0.5, 0.5, 0.1812], ["C", 0.6667, 0.8333, 0.1812], ["C", 0.5, 1.0, 0.1812], ["C", 0.6667, 0.3333, 0.1812], ["C", 0.8333, 0.6667, 0.1812], ["C", 0.8333, 0.1667, 0.1812], ["Si", 1.0, 0.5, 0.2231], ["Si", 0.1667, 0.8333, 0.2231], ["Si", 0.0, 0.0, 0.2231], ["Si", 0.1667, 0.3333, 0.2231], ["Si", 0.3333, 0.6667, 0.2231], ["Si", 0.3333, 0.1667, 0.2231], ["Si", 0.5, 0.5, 0.2231], ["Si", 0.6667, 0.8333, 0.2231], ["Si", 0.5, 1.0, 0.2231], ["Si", 0.6667, 0.3333, 0.2231], ["Si", 0.8333, 0.6667, 0.2231], ["Si", 0.8333, 0.1667, 0.2231], ["C", 0.1667, 0.6667, 0.2371], ["C", 0.3333, 0.0, 0.2371], ["C", 0.1667, 0.1667, 0.2371], ["C", 0.3333, 0.5, 0.2371], ["C", 0.5, 0.8333, 0.2371], ["C", 0.5, 0.3333, 0.2371], ["C", 0.6667, 0.6667, 0.2371], ["C", 0.8333, 0.0, 0.2371], ["C", 0.6667, 0.1667, 0.2371], ["C", 0.8333, 0.5, 0.2371], ["C", 0.0, 0.8333, 0.2371], ["C", 0.0, 0.3333, 0.2371], ["H", 0.1667, 0.6667, 0.2608], ["H", 0.3333, 0.0, 0.2608], ["H", 0.1667, 0.1667, 0.2608], ["H", 0.3333, 0.5, 0.2608], ["H", 0.5, 0.8333, 0.2608], ["H", 0.5, 0.3333, 0.2608], ["H", 0.6667, 0.6667, 0.2608], ["H", 0.8333, 0.0, 0.2608], ["H", 0.6667, 0.1667, 0.2608], ["H", 0.8333, 0.5, 0.2608], ["H", 0.0, 0.8333, 0.2608], ["H", 0.0, 0.3333, 0.2608], ["O", 0.7678, 0.0944, 0.8601], ["Hf", 0.3878, 0.3736, 0.9268], ["O", 0.2484, 0.4382, 0.9365], ["O", 0.4655, 0.0077, 0.6454], ["Si", 0.6794, 0.5418, 0.9492], ["O", 0.0499, 0.498, 0.9638], ["O", 0.5155, 0.5017, 0.9657], ["Hf", 0.7984, 0.7129, 0.8066], ["O", 0.6859, 0.8492, 0.6424], ["O", 0.9777, 0.0024, 0.6435], ["O", 0.6724, 0.6845, 0.7266], ["O", 0.2526, 0.0001, 0.767], ["Hf", 0.5974, 0.4003, 0.8504], ["O", 0.1869, 0.6411, 0.9166], ["Si", 0.0582, 0.4647, 0.786], ["N", 0.3359, 0.1264, 0.6965], ["O", 0.4299, 0.6443, 0.7621], ["Hf", 0.0439, 0.2038, 0.7646], ["O", 0.7023, 0.1514, 0.9111], ["N", 0.994, 0.5207, 0.645], ["O", 0.0699, 0.1022, 0.7978], ["O", 0.0246, 0.003, 0.962], ["Hf", 0.7985, 0.5925, 0.7279], ["Si", 0.6776, 0.1611, 0.8769], ["O", 0.5471, 0.2249, 0.8169], ["O", 0.7038, 0.6179, 0.8581], ["O", 0.2307, 0.4383, 0.8667], ["Hf", 0.4545, 0.4984, 0.7279], ["N", 0.6662, 0.3489, 0.6456], ["O", 0.3357, 0.3871, 0.69], ["O", 0.8994, 0.3538, 0.8003], ["Hf", 0.6322, 0.9881, 0.9391], ["N", 0.8293, 0.1403, 0.7474], ["O", 0.0516, 0.4079, 0.7517], ["O", 0.8094, 0.4288, 0.7475], ["Si", 0.8259, 0.9914, 0.6566], ["O", 0.7323, 0.866, 0.8317], ["O", 0.4386, 0.339, 0.8842], ["O", 0.2317, 0.9041, 0.9043], ["O", 0.1071, 0.5462, 0.6997], ["Hf", 0.5669, 0.8016, 0.7997], ["O", 0.3868, 0.3527, 0.8311], ["N", 0.6257, 0.5631, 0.9162], ["O", 0.8894, 0.6996, 0.7673], ["O", 0.4594, 0.8613, 0.9141], ["O", 0.1015, 0.6311, 0.789], ["Hf", 0.409, 0.0282, 0.83], ["Hf", 0.3797, 0.4563, 0.7967], ["O", 0.4892, 0.4806, 0.6429], ["Hf", 0.2262, 0.4888, 0.6742], ["O", 0.5018, 0.0165, 0.9654], ["Hf", 0.9117, 0.3449, 0.7159], ["Si", 0.6497, 0.6764, 0.8869], ["O", 0.851, 0.5086, 0.6911], ["O", 0.1662, 0.3373, 0.6425], ["O", 0.4746, 0.9206, 0.8056], ["O", 0.3336, 0.6732, 0.9657], ["Si", 0.0719, 0.0129, 0.8269], ["O", 0.2904, 0.8637, 0.6884], ["Hf", 0.1186, 0.7872, 0.7606], ["Hf", 0.0945, 0.704, 0.6803], ["N", 0.572, 0.9095, 0.7357], ["Si", 0.3292, 0.0003, 0.6658], ["O", 0.8132, 0.1468, 0.9635], ["Hf", 0.1515, 0.1742, 0.7034], ["Hf", 0.7164, 0.3362, 0.787], ["O", 0.7142, 0.3233, 0.8674], ["Hf", 0.1814, 0.0059, 0.936], ["Si", 0.6566, 0.0953, 0.7357], ["O", 0.6613, 0.841, 0.9636], ["O", 0.3373, 0.1538, 0.6425], ["O", 0.048, 0.2854, 0.696], ["O", 0.7568, 0.8545, 0.7775], ["O", 0.8262, 0.1362, 0.6436], ["O", 0.8256, 0.9708, 0.6911], ["O", 0.582, 0.6138, 0.802], ["O", 0.1731, 0.8689, 0.6439], ["O", 0.8343, 0.6474, 0.6443], ["Hf", 0.2276, 0.2489, 0.8658], ["O", 0.7399, 0.4975, 0.8124], ["O", 0.5702, 0.161, 0.7565], ["Si", 0.4113, 0.7496, 0.7352], ["O", 0.3361, 0.1896, 0.9606], ["O", 0.6739, 0.3896, 0.9616], ["O", 0.1784, 0.8599, 0.9645], ["O", 0.5799, 0.4215, 0.7098], ["Si", 0.8209, 0.9753, 0.8599], ["Si", 0.2996, 0.7968, 0.9009], ["N", 0.2504, 0.2816, 0.7423], ["O", 0.0146, 0.7483, 0.7181], ["O", 0.8231, 0.6718, 0.9645], ["O", 0.1629, 0.3987, 0.7968], ["O", 0.0101, 0.0382, 0.7347], ["O", 0.2988, 0.7352, 0.8666], ["O", 0.0032, 0.8437, 0.8195], ["O", 0.2731, 0.7638, 0.7428], ["O", 0.7582, 0.8568, 0.8886], ["O", 0.4914, 0.3849, 0.7662], ["Hf", 0.486, 0.33, 0.6702], ["O", 0.3117, 0.6482, 0.6443], ["Si", 0.2011, 0.5588, 0.9446], ["Si", 0.3448, 0.6108, 0.8596], ["Si", 0.8271, 0.4917, 0.655], ["O", 0.5064, 0.0589, 0.8668], ["O", 0.2108, 0.1829, 0.9096], ["O", 0.4872, 0.6476, 0.8793], ["O", 0.2405, 0.0707, 0.8383], ["Hf", 0.3865, 0.1739, 0.7446], ["N", 0.0066, 0.0648, 0.8561], ["Hf", 0.7792, 0.9158, 0.7343], ["O", 0.3846, 0.6311, 0.8242], ["O", 0.7013, 0.1953, 0.7058], ["O", 0.3891, 0.6349, 0.708]]}, "structure_after_r2scan": {"lattice_angstrom": [[9.228, 5.328, 0.0], [-9.228, 5.328, 0.0], [0.0, 0.0, 45.135]], "sites_fractional": [["Si", 0.9997, 0.5032, 0.6067], ["Si", 0.1656, 0.8363, 0.6073], ["Si", 0.9963, 0.9992, 0.6065], ["Si", 0.1637, 0.3313, 0.6064], ["Si", 0.3274, 0.6614, 0.6084], ["Si", 0.33, 0.163, 0.6055], ["Si", 0.4946, 0.4947, 0.6075], ["Si", 0.6647, 0.832, 0.6065], ["Si", 0.4931, 0.9995, 0.6091], ["Si", 0.663, 0.3313, 0.6067], ["Si", 0.829, 0.6631, 0.6072], ["Si", 0.8307, 0.1622, 0.6076], ["C", 0.1669, 0.6696, 0.5935], ["C", 0.3305, 0.998, 0.5925], ["C", 0.1638, 0.1641, 0.5931], ["C", 0.3311, 0.4988, 0.5931], ["C", 0.4957, 0.832, 0.5954], ["C", 0.4965, 0.3303, 0.5926], ["C", 0.6626, 0.6636, 0.594], ["C", 0.8309, 0.9982, 0.5919], ["C", 0.6631, 0.163, 0.5946], ["C", 0.8301, 0.4983, 0.5922], ["C", 0.9968, 0.8316, 0.5942], ["C", 0.9963, 0.332, 0.5938], ["Si", 0.167, 0.6675, 0.5516], ["Si", 0.333, 0.9993, 0.5511], ["Si", 0.1661, 0.1661, 0.5513], ["Si", 0.3332, 0.5001, 0.5515], ["Si", 0.4988, 0.8332, 0.5523], ["Si", 0.4995, 0.3329, 0.5512], ["Si", 0.6658, 0.6657, 0.5517], ["Si", 0.8331, 0.9999, 0.551], ["Si", 0.6659, 0.1657, 0.552], ["Si", 0.8326, 0.4995, 0.5511], ["Si", 0.9993, 0.8327, 0.5517], ["Si", 0.9989, 0.3329, 0.5517], ["C", 0.1667, 0.5, 0.5375], ["C", 0.3333, 0.8333, 0.5375], ["C", 0.1667, 1.0, 0.5375], ["C", 0.3333, 0.3333, 0.5375], ["C", 0.5, 0.6667, 0.5375], ["C", 0.5, 0.1667, 0.5375], ["C", 0.6667, 0.5, 0.5375], ["C", 0.8333, 0.8333, 0.5375], ["C", 0.6667, 1.0, 0.5375], ["C", 0.8333, 0.3333, 0.5375], ["C", 0.0, 0.6667, 0.5375], ["C", 0.0, 0.1667, 0.5375], ["Si", 0.1667, 0.5, 0.4956], ["Si", 0.3333, 0.8333, 0.4956], ["Si", 0.1667, 1.0, 0.4956], ["Si", 0.3333, 0.3333, 0.4956], ["Si", 0.5, 0.6667, 0.4956], ["Si", 0.5, 0.1667, 0.4956], ["Si", 0.6667, 0.5, 0.4956], ["Si", 0.8333, 0.8333, 0.4956], ["Si", 0.6667, 1.0, 0.4956], ["Si", 0.8333, 0.3333, 0.4956], ["Si", 0.0, 0.6667, 0.4956], ["Si", 0.0, 0.1667, 0.4956], ["C", 0.1667, 0.6667, 0.4816], ["C", 0.3333, 0.0, 0.4816], ["C", 0.1667, 0.1667, 0.4816], ["C", 0.3333, 0.5, 0.4816], ["C", 0.5, 0.8333, 0.4816], ["C", 0.5, 0.3333, 0.4816], ["C", 0.6667, 0.6667, 0.4816], ["C", 0.8333, 0.0, 0.4816], ["C", 0.6667, 0.1667, 0.4816], ["C", 0.8333, 0.5, 0.4816], ["C", 0.0, 0.8333, 0.4816], ["C", 0.0, 0.3333, 0.4816], ["Si", 0.1667, 0.6667, 0.4398], ["Si", 0.3333, 0.0, 0.4398], ["Si", 0.1667, 0.1667, 0.4398], ["Si", 0.3333, 0.5, 0.4398], ["Si", 0.5, 0.8333, 0.4398], ["Si", 0.5, 0.3333, 0.4398], ["Si", 0.6667, 0.6667, 0.4398], ["Si", 0.8333, 0.0, 0.4398], ["Si", 0.6667, 0.1667, 0.4398], ["Si", 0.8333, 0.5, 0.4398], ["Si", 0.0, 0.8333, 0.4398], ["Si", 0.0, 0.3333, 0.4398], ["C", 1.0, 0.5, 0.426], ["C", 0.1667, 0.8333, 0.426], ["C", 0.0, 0.0, 0.426], ["C", 0.1667, 0.3333, 0.426], ["C", 0.3333, 0.6667, 0.426], ["C", 0.3333, 0.1667, 0.426], ["C", 0.5, 0.5, 0.426], ["C", 0.6667, 0.8333, 0.426], ["C", 0.5, 1.0, 0.426], ["C", 0.6667, 0.3333, 0.426], ["C", 0.8333, 0.6667, 0.426], ["C", 0.8333, 0.1667, 0.426], ["Si", 1.0, 0.5, 0.384], ["Si", 0.1667, 0.8333, 0.384], ["Si", 0.0, 0.0, 0.384], ["Si", 0.1667, 0.3333, 0.384], ["Si", 0.3333, 0.6667, 0.384], ["Si", 0.3333, 0.1667, 0.384], ["Si", 0.5, 0.5, 0.384], ["Si", 0.6667, 0.8333, 0.384], ["Si", 0.5, 1.0, 0.384], ["Si", 0.6667, 0.3333, 0.384], ["Si", 0.8333, 0.6667, 0.384], ["Si", 0.8333, 0.1667, 0.384], ["C", 0.1667, 0.6667, 0.37], ["C", 0.3333, 0.0, 0.37], ["C", 0.1667, 0.1667, 0.37], ["C", 0.3333, 0.5, 0.37], ["C", 0.5, 0.8333, 0.37], ["C", 0.5, 0.3333, 0.37], ["C", 0.6667, 0.6667, 0.37], ["C", 0.8333, 0.0, 0.37], ["C", 0.6667, 0.1667, 0.37], ["C", 0.8333, 0.5, 0.37], ["C", 0.0, 0.8333, 0.37], ["C", 0.0, 0.3333, 0.37], ["H", 0.1667, 0.6667, 0.3463], ["H", 0.3333, 0.0, 0.3463], ["H", 0.1667, 0.1667, 0.3463], ["H", 0.3333, 0.5, 0.3463], ["H", 0.5, 0.8333, 0.3463], ["H", 0.5, 0.3333, 0.3463], ["H", 0.6667, 0.6667, 0.3463], ["H", 0.8333, 0.0, 0.3463], ["H", 0.6667, 0.1667, 0.3463], ["H", 0.8333, 0.5, 0.3463], ["H", 0.0, 0.8333, 0.3463], ["H", 0.0, 0.3333, 0.3463], ["Si", 0.0115, 0.5015, 0.9991], ["Si", 0.1699, 0.8366, 0.0001], ["Si", 0.0011, 0.9976, 0.9975], ["Si", 0.167, 0.3328, 0.0067], ["Si", 0.3378, 0.6739, 0.0013], ["Si", 0.3394, 0.171, 0.9984], ["Si", 0.5035, 0.5004, 0.002], ["Si", 0.6683, 0.8344, 0.9991], ["Si", 0.5012, 0.0045, 0.0007], ["Si", 0.6722, 0.3409, 0.9982], ["Si", 0.8374, 0.6698, 0.0008], ["Si", 0.8291, 0.1603, 0.9984], ["C", 0.1698, 0.6697, 0.0144], ["C", 0.3347, 0.0045, 0.0139], ["C", 0.1696, 0.1666, 0.0125], ["C", 0.3354, 0.5017, 0.0139], ["C", 0.5034, 0.8372, 0.0144], ["C", 0.5028, 0.3337, 0.0139], ["C", 0.6684, 0.6676, 0.0144], ["C", 0.8371, 0.9992, 0.0133], ["C", 0.6693, 0.1727, 0.0133], ["C", 0.8418, 0.5025, 0.0126], ["C", 0.0021, 0.8348, 0.0138], ["C", 0.9987, 0.33, 0.0137], ["Si", 0.1667, 0.6678, 0.0558], ["Si", 0.3339, 0.0013, 0.0556], ["Si", 0.1667, 0.1657, 0.0559], ["Si", 0.334, 0.5005, 0.0566], ["Si", 0.5007, 0.8345, 0.0558], ["Si", 0.5007, 0.3322, 0.0557], ["Si", 0.6674, 0.6674, 0.0559], ["Si", 0.8338, 0.9991, 0.055], ["Si", 0.667, 0.1681, 0.0551], ["Si", 0.8353, 0.5002, 0.0551], ["Si", 0.9996, 0.8333, 0.0555], ["Si", 0.9986, 0.332, 0.0562], ["C", 0.1667, 0.5, 0.0696], ["C", 0.3333, 0.8333, 0.0696], ["C", 0.1667, 1.0, 0.0696], ["C", 0.3333, 0.3333, 0.0696], ["C", 0.5, 0.6667, 0.0696], ["C", 0.5, 0.1667, 0.0696], ["C", 0.6667, 0.5, 0.0696], ["C", 0.8333, 0.8333, 0.0696], ["C", 0.6667, 1.0, 0.0696], ["C", 0.8333, 0.3333, 0.0696], ["C", 0.0, 0.6667, 0.0696], ["C", 0.0, 0.1667, 0.0696], ["Si", 0.1667, 0.5, 0.1116], ["Si", 0.3333, 0.8333, 0.1116], ["Si", 0.1667, 1.0, 0.1116], ["Si", 0.3333, 0.3333, 0.1116], ["Si", 0.5, 0.6667, 0.1116], ["Si", 0.5, 0.1667, 0.1116], ["Si", 0.6667, 0.5, 0.1116], ["Si", 0.8333, 0.8333, 0.1116], ["Si", 0.6667, 1.0, 0.1116], ["Si", 0.8333, 0.3333, 0.1116], ["Si", 0.0, 0.6667, 0.1116], ["Si", 0.0, 0.1667, 0.1116], ["C", 0.1667, 0.6667, 0.1255], ["C", 0.3333, 0.0, 0.1255], ["C", 0.1667, 0.1667, 0.1255], ["C", 0.3333, 0.5, 0.1255], ["C", 0.5, 0.8333, 0.1255], ["C", 0.5, 0.3333, 0.1255], ["C", 0.6667, 0.6667, 0.1255], ["C", 0.8333, 0.0, 0.1255], ["C", 0.6667, 0.1667, 0.1255], ["C", 0.8333, 0.5, 0.1255], ["C", 0.0, 0.8333, 0.1255], ["C", 0.0, 0.3333, 0.1255], ["Si", 0.1667, 0.6667, 0.1674], ["Si", 0.3333, 0.0, 0.1674], ["Si", 0.1667, 0.1667, 0.1674], ["Si", 0.3333, 0.5, 0.1674], ["Si", 0.5, 0.8333, 0.1674], ["Si", 0.5, 0.3333, 0.1674], ["Si", 0.6667, 0.6667, 0.1674], ["Si", 0.8333, 0.0, 0.1674], ["Si", 0.6667, 0.1667, 0.1674], ["Si", 0.8333, 0.5, 0.1674], ["Si", 0.0, 0.8333, 0.1674], ["Si", 0.0, 0.3333, 0.1674], ["C", 1.0, 0.5, 0.1812], ["C", 0.1667, 0.8333, 0.1812], ["C", 0.0, 0.0, 0.1812], ["C", 0.1667, 0.3333, 0.1812], ["C", 0.3333, 0.6667, 0.1812], ["C", 0.3333, 0.1667, 0.1812], ["C", 0.5, 0.5, 0.1812], ["C", 0.6667, 0.8333, 0.1812], ["C", 0.5, 1.0, 0.1812], ["C", 0.6667, 0.3333, 0.1812], ["C", 0.8333, 0.6667, 0.1812], ["C", 0.8333, 0.1667, 0.1812], ["Si", 1.0, 0.5, 0.2231], ["Si", 0.1667, 0.8333, 0.2231], ["Si", 0.0, 0.0, 0.2231], ["Si", 0.1667, 0.3333, 0.2231], ["Si", 0.3333, 0.6667, 0.2231], ["Si", 0.3333, 0.1667, 0.2231], ["Si", 0.5, 0.5, 0.2231], ["Si", 0.6667, 0.8333, 0.2231], ["Si", 0.5, 1.0, 0.2231], ["Si", 0.6667, 0.3333, 0.2231], ["Si", 0.8333, 0.6667, 0.2231], ["Si", 0.8333, 0.1667, 0.2231], ["C", 0.1667, 0.6667, 0.2371], ["C", 0.3333, 0.0, 0.2371], ["C", 0.1667, 0.1667, 0.2371], ["C", 0.3333, 0.5, 0.2371], ["C", 0.5, 0.8333, 0.2371], ["C", 0.5, 0.3333, 0.2371], ["C", 0.6667, 0.6667, 0.2371], ["C", 0.8333, 0.0, 0.2371], ["C", 0.6667, 0.1667, 0.2371], ["C", 0.8333, 0.5, 0.2371], ["C", 0.0, 0.8333, 0.2371], ["C", 0.0, 0.3333, 0.2371], ["H", 0.1667, 0.6667, 0.2608], ["H", 0.3333, 0.0, 0.2608], ["H", 0.1667, 0.1667, 0.2608], ["H", 0.3333, 0.5, 0.2608], ["H", 0.5, 0.8333, 0.2608], ["H", 0.5, 0.3333, 0.2608], ["H", 0.6667, 0.6667, 0.2608], ["H", 0.8333, 0.0, 0.2608], ["H", 0.6667, 0.1667, 0.2608], ["H", 0.8333, 0.5, 0.2608], ["H", 0.0, 0.8333, 0.2608], ["H", 0.0, 0.3333, 0.2608], ["O", 0.7702, 0.0712, 0.8607], ["Hf", 0.3876, 0.361, 0.9265], ["O", 0.2471, 0.4248, 0.9382], ["O", 0.4692, 0.0056, 0.6454], ["Si", 0.6781, 0.5304, 0.9493], ["O", 0.05, 0.491, 0.9641], ["O", 0.5149, 0.494, 0.9655], ["Hf", 0.8042, 0.6914, 0.8059], ["O", 0.6865, 0.8473, 0.6425], ["O", 0.9792, 0.9996, 0.6432], ["O", 0.68, 0.6658, 0.7261], ["O", 0.2637, 0.9798, 0.7675], ["Hf", 0.5979, 0.3783, 0.8491], ["O", 0.1871, 0.6266, 0.9164], ["Si", 0.0631, 0.4422, 0.7858], ["N", 0.3386, 0.1047, 0.6962], ["O", 0.4364, 0.6237, 0.7619], ["Hf", 0.0489, 0.1812, 0.7644], ["O", 0.6963, 0.1366, 0.91], ["N", 0.9926, 0.5223, 0.6439], ["O", 0.073, 0.0793, 0.7979], ["O", 0.0263, 0.9976, 0.9619], ["Hf", 0.805, 0.5728, 0.7277], ["Si", 0.6767, 0.1388, 0.8753], ["O", 0.5479, 0.2035, 0.8149], ["O", 0.7053, 0.5936, 0.8582], ["O", 0.2352, 0.4202, 0.8667], ["Hf", 0.4598, 0.4758, 0.7277], ["N", 0.668, 0.3463, 0.6449], ["O", 0.3369, 0.364, 0.6904], ["O", 0.9038, 0.3302, 0.7997], ["Hf", 0.6296, 0.9805, 0.9393], ["N", 0.8358, 0.1204, 0.7471], ["O", 0.0584, 0.3863, 0.7513], ["O", 0.8164, 0.4087, 0.7468], ["Si", 0.8281, 0.988, 0.6565], ["O", 0.7379, 0.8465, 0.8313], ["O", 0.4423, 0.3205, 0.8838], ["O", 0.2337, 0.8906, 0.9044], ["O", 0.1109, 0.5212, 0.6981], ["Hf", 0.5741, 0.7826, 0.7995], ["O", 0.3894, 0.3314, 0.8304], ["N", 0.6242, 0.5449, 0.916], ["O", 0.8964, 0.6796, 0.767], ["O", 0.4599, 0.8476, 0.9141], ["O", 0.1057, 0.6084, 0.7886], ["Hf", 0.4094, 0.0073, 0.8274], ["Hf", 0.3852, 0.4382, 0.7962], ["O", 0.4823, 0.4742, 0.6436], ["Hf", 0.2416, 0.4762, 0.6736], ["O", 0.4992, 0.0103, 0.9651], ["Hf", 0.9183, 0.3212, 0.7154], ["Si", 0.6518, 0.6555, 0.8862], ["O", 0.8568, 0.5036, 0.69], ["O", 0.1637, 0.3294, 0.642], ["O", 0.4787, 0.8992, 0.8045], ["O", 0.3325, 0.666, 0.9656], ["Si", 0.075, 0.9909, 0.8272], ["O", 0.2987, 0.8432, 0.6881], ["Hf", 0.1253, 0.7662, 0.7604], ["Hf", 0.1017, 0.6829, 0.6798], ["N", 0.5778, 0.8885, 0.7354], ["Si", 0.3317, 0.9811, 0.6669], ["O", 0.8096, 0.1418, 0.9636], ["Hf", 0.1539, 0.151, 0.7029], ["Hf", 0.7226, 0.3152, 0.7862], ["O", 0.7158, 0.3004, 0.8649], ["Hf", 0.1807, 0.9946, 0.9358], ["Si", 0.6635, 0.074, 0.7352], ["O", 0.6608, 0.8351, 0.9636], ["O", 0.3341, 0.1513, 0.6423], ["O", 0.0537, 0.2625, 0.696], ["O", 0.7612, 0.8324, 0.7769], ["O", 0.8279, 0.1333, 0.6438], ["O", 0.8315, 0.9621, 0.6909], ["O", 0.5871, 0.5938, 0.8027], ["O", 0.1772, 0.8612, 0.6448], ["O", 0.8272, 0.6433, 0.644], ["Hf", 0.2318, 0.2305, 0.865], ["O", 0.7446, 0.4759, 0.8114], ["O", 0.5768, 0.1401, 0.7556], ["Si", 0.4179, 0.7287, 0.7351], ["O", 0.3367, 0.1803, 0.9606], ["O", 0.6732, 0.3803, 0.9621], ["O", 0.1765, 0.8508, 0.9646], ["O", 0.5828, 0.401, 0.7092], ["Si", 0.8251, 0.9537, 0.8598], ["Si", 0.3003, 0.7819, 0.9006], ["N", 0.2557, 0.2581, 0.742], ["O", 0.0248, 0.7277, 0.7185], ["O", 0.8202, 0.6633, 0.9644], ["O", 0.1683, 0.377, 0.7966], ["O", 0.0139, 0.0146, 0.7346], ["O", 0.3009, 0.7165, 0.8667], ["O", 0.007, 0.8216, 0.8199], ["O", 0.2783, 0.7406, 0.7424], ["O", 0.7633, 0.8341, 0.8882], ["O", 0.4993, 0.3675, 0.7657], ["Hf", 0.4861, 0.3161, 0.6687], ["O", 0.3064, 0.6399, 0.6446], ["Si", 0.2007, 0.5477, 0.9449], ["Si", 0.3473, 0.5929, 0.8592], ["Si", 0.8269, 0.4916, 0.6542], ["O", 0.5072, 0.0366, 0.8642], ["O", 0.214, 0.1716, 0.9095], ["O", 0.4911, 0.6311, 0.8786], ["O", 0.2445, 0.0518, 0.838], ["Hf", 0.3929, 0.1534, 0.7442], ["N", 0.0103, 0.0432, 0.8563], ["Hf", 0.7841, 0.893, 0.7334], ["O", 0.3879, 0.6116, 0.8239], ["O", 0.7097, 0.1743, 0.7052], ["O", 0.398, 0.6162, 0.7078]]}, "definitions": "The barrier for holes is the channel's valence edge less the insulator's, and that for electrons is the insulator's conduction edge less the channel's. By our own rule, the glass's valence edge passes over one filled level for every 20 anions, which in oxides usually puts it 0.2 to 0.7 eV under the highest, and with nitrogen can put it further. Its conduction edge passes over up to as many empty levels that are spread over fewer than ten atoms.", "run_times": ["r²SCAN and HSE06 on the channel's crystal (8 atoms): 8 s on 16 vCPUs (Intel Xeon).", "melt, quench and vibrations of the glass with PET-MAD, 6 runs (102 atoms): 2,027 to 3,447 s each on 4 vCPUs (AMD EPYC).", "r²SCAN relaxation of the glass in the DFT code, 6 runs (102 atoms): 190 to 937 s each on 16 vCPUs (AMD EPYC, Intel Xeon).", "levels of the glass in the DFT code, once with HSE06 and twice with dielectric-dependent PBE0, 6 runs (102 atoms): 334 to 642 s each on 16 vCPUs (AMD EPYC).", "melt and quench of the insulator on the channel with PET-MAD, 10 runs (281 atoms): 1,062 to 3,410 s each on 16 vCPUs (AMD EPYC, Intel Xeon).", "r²SCAN relaxation of the stack in the DFT code, 10 runs (377 atoms): 217 to 727 s each on 16 vCPUs (AMD EPYC, Intel Xeon)."]}